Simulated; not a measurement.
{"material": "amorphous SiO₂/largely crystalline HfO₂ with an oxide layer of 75% Sc and 25% Ag", "family": "dipole layers between amorphous silica and largely crystalline hafnia", "design": {"dopant": "Sc", "codopant": "Ag", "share": 25}, "added_cations_1e14_per_cm2": {"Ag": 1.81, "Sc": 5.44}, "method": "Learned potentials made this structure. NEP89 quenched the two films, and PET-MAD relaxed them, and then, with every mass set to 25 u, melted the middle of the stack at 5000 K, held it at 3200 K for 4.5 ps, cooled it to 1400 K in 9 ps and then to 100 K, and relaxed it. r²SCAN at 500 eV (PAW, Γ point, dipole correction) then relaxed it for up to 12 steps, towards 0.12 eV/Å. Atoms tagged 0 stayed where the potentials put them, and those tagged 2 moved as one body. The undoped stacks' and crystalline oxides' values were calculated beforehand in the DFT code, with the same PAW files. A threshold shift is the vacuum step of a blank, which is the same stack with a layer of HfO₂, less this stack's.", "check_against_measurements": "This method missed its check: for six elements, differences between mean shifts were 0.32 V off, where 0.25 was allowed and predicting no change gives 0.44. That supports a large change's direction, and not its size. The other quantities are unchecked. No measured shift was compared for Ag. Measured with Sc alone, in other stacks: −0.05 V for a whole film of its oxide, with fixed charge taken out (Adachi et al., ECS Transactions 11(4), 157, 2007).", "limits": "There is no silicon channel, gate metal or fixed charge, and the layer was put at the interface by hand. The potentials have no explicit long-range electrostatics. PET-MAD's energies favour large dipoles more than r²SCAN's do, so it probably exaggerates differences between layers. The slab's free faces can set its gap. The melt's height is fixed by an assumed volume for each oxide, which the added thickness mostly repeats.", "note": "This is one small glass. Its step scatters from glass to glass by 0.6 to 1.2 V, depending on the layer, so only the mean of many is a prediction. A state's shares are as the DFT code divides it among the atoms, and another division would give other shares.", "zero_of_the_shifts": "The blank only adds HfO₂ to HfO₂, which should shift nothing, yet its vacuum step lies 0.26 ± 0.05 V from that of the stack with no layer, for an unknown cause. So the zero of these shifts is unsure by about that much, and those from the blank were mostly more negative than the measured ones.", "threshold_shift_of_all_cells_V": {"mean": -0.388, "standard_error": 0.074, "cells": 125, "mean_from_the_stack_with_no_layer": -0.122}, "r2SCAN": {"vacuum_step_hafnia_less_silica_eV": -1.588, "slab_gap_eV": 3.425, "highest_filled_state_shares": {"O": 0.43, "Si": 0.01, "Hf": 0.0, "Sc": 0.02, "Ag": 0.54}, "lowest_empty_state_shares": {"O": 0.41, "Si": 0.0, "Hf": 0.5, "Sc": 0.09, "Ag": 0.01}, "threshold_shift_V": -0.03, "largest_force_left_eV_per_angstrom": 0.117, "dopants": {"Ag": {"effective_coordination_number": 3.21, "oxygen_bond_angstrom": 2.272, "share_of_its_oxygens_on_Si": 0.71, "share_of_its_oxygens_on_Hf": 0.14}, "Sc": {"effective_coordination_number": 4.49, "oxygen_bond_angstrom": 2.052, "share_of_its_oxygens_on_Si": 0.52, "share_of_its_oxygens_on_Hf": 0.48}}, "Si_O_Si_bridges": 42, "oxygens_on_one_Si": 12, "O_O_bonds": 0}, "structure_from_the_learned_potentials": {"cell_angstrom": [10.5, 10.5, 29.0], "elements": "O O O O O O Si Si O Si Si O Si Si O O O Si O O O O O Si O Si O O O O O O Si O O Si Si Si O Si O O O O Si O O O Si O O Si Si Si O Si O O O Si O Si O O O Si O O O Si O O O Hf O Hf O O Hf O O O O O Hf Hf O O O O O O Hf O Hf O O O O Hf O O O O O O Hf Hf Hf Hf O O Hf O O O Hf Hf O O O Hf O O O Hf Hf Hf O Hf O O O Hf Hf O O Hf O O O O O Hf Sc O Sc O O Sc O O O O O Sc O Ag O Ag Sc Sc", "tags": "010010110101110000001111100001100101110110010101000011100010001111111111211221122212122212112112111122211112121122222122212122222121121112112111111111111111111111", "positions_angstrom": [[6.141, 8.973, 7.519], [9.632, 5.452, 11.149], [9.391, 1.949, 9.279], [10.166, 5.298, 6.473], [0.887, 7.729, 10.046], [6.963, 2.756, 8.631], [8.35, 3.177, 9.36], [1.594, 10.404, 13.283], [1.742, 6.793, 5.701], [4.526, 8.63, 10.663], [8.683, 5.002, 7.079], [9.082, 0.544, 11.343], [8.127, 4.894, 11.509], [2.556, 8.163, 15.065], [5.403, 3.307, 6.674], [3.148, 7.397, 7.878], [1.824, 9.548, 8.202], [3.17, 6.574, 6.473], [3.683, 3.306, 8.651], [4.172, 9.455, 9.268], [5.172, 9.287, 12.037], [8.679, 2.355, 13.438], [6.613, 8.009, 13.94], [3.165, 3.835, 10.202], [3.2, 7.935, 11.223], [0.199, 6.823, 6.223], [8.494, 9.266, 6.795], [4.538, 7.1, 5.744], [6.724, 8.22, 5.224], [3.214, 2.506, 11.095], [0.408, 4.366, 13.129], [7.877, 6.436, 6.858], [0.592, 8.653, 8.789], [1.652, 4.478, 10.553], [10.077, 9.801, 9.272], [9.056, 0.429, 9.743], [1.635, 7.9, 11.449], [5.296, 8.941, 13.669], [7.638, 0.006, 9.033], [7.235, 7.186, 15.238], [3.99, 8.021, 14.222], [3.407, 5.007, 6.724], [8.854, 4.558, 8.652], [1.288, 6.541, 12.225], [5.357, 8.448, 6.162], [8.709, 6.482, 15.129], [4.016, 9.436, 6.504], [5.158, 2.274, 12.84], [8.147, 7.855, 6.013], [7.968, 3.675, 6.393], [6.979, 1.038, 6.686], [7.304, 10.127, 7.506], [3.556, 2.31, 12.676], [5.471, 5.814, 10.086], [5.38, 10.333, 14.517], [4.506, 4.257, 7.64], [0.11, 7.644, 7.625], [5.345, 5.358, 8.554], [8.148, 10.441, 13.6], [3.329, 9.028, 7.952], [9.567, 7.525, 5.245], [6.842, 2.643, 7.021], [8.106, 3.371, 10.933], [0.268, 0.81, 13.432], [2.855, 0.859, 13.018], [9.237, 0.915, 12.909], [4.242, 4.963, 10.76], [1.87, 9.555, 14.634], [5.425, 7.41, 10.164], [0.639, 5.142, 11.689], [1.226, 9.293, 12.153], [2.997, 3.532, 13.586], [10.331, 3.517, 23.775], [3.239, 9.104, 18.532], [1.311, 8.268, 18.97], [10.329, 10.208, 22.249], [5.08, 9.089, 21.962], [8.98, 8.11, 18.808], [5.036, 6.451, 19.662], [5.079, 6.367, 21.763], [5.08, 3.838, 21.953], [6.828, 3.518, 23.772], [3.465, 2.411, 19.574], [8.579, 9.093, 21.956], [5.155, 1.237, 19.629], [6.83, 4.956, 22.243], [10.332, 6.324, 23.714], [10.327, 1.074, 23.726], [8.46, 5.292, 18.055], [1.579, 9.088, 21.958], [10.306, 5.346, 20.089], [3.266, 5.178, 19.992], [1.579, 7.615, 23.346], [3.418, 10.432, 20.107], [3.528, 3.511, 17.692], [8.58, 3.842, 21.96], [7.193, 8.224, 16.52], [6.763, 7.621, 19.832], [1.637, 6.802, 14.924], [6.946, 9.034, 18.375], [5.087, 1.116, 21.765], [8.58, 6.37, 21.76], [3.327, 8.764, 23.776], [6.83, 10.397, 20.067], [3.403, 7.66, 19.935], [8.511, 0.01, 18.06], [6.9, 3.842, 18.441], [1.58, 2.368, 23.351], [8.466, 6.452, 19.691], [5.079, 7.617, 23.349], [10.317, 2.576, 19.758], [1.67, 0.154, 18.12], [10.332, 4.954, 22.243], [3.33, 6.321, 23.718], [1.584, 6.365, 21.76], [10.328, 8.765, 23.773], [3.33, 10.202, 22.248], [10.387, 9.497, 18.221], [6.829, 6.324, 23.717], [6.83, 8.766, 23.775], [8.581, 1.122, 21.765], [1.612, 1.526, 19.602], [1.582, 3.835, 21.956], [0.845, 5.839, 17.89], [3.331, 3.515, 23.773], [3.331, 4.954, 22.243], [8.579, 7.62, 23.345], [5.081, 2.37, 23.347], [3.332, 1.073, 23.718], [8.622, 1.357, 19.606], [1.576, 1.115, 21.768], [10.311, 0.047, 20.087], [6.805, 5.113, 20.098], [6.83, 10.208, 22.25], [10.269, 4.033, 18.188], [8.578, 2.785, 17.978], [6.458, 2.233, 15.457], [8.58, 2.37, 23.352], [5.026, 7.802, 18.088], [3.446, 2.184, 16.285], [6.834, 1.075, 23.725], [5.122, 10.363, 18.006], [1.562, 3.11, 18.104], [1.671, 6.418, 19.662], [10.451, 6.633, 16.195], [7.839, 4.942, 13.076], [9.212, 4.158, 14.247], [5.164, 5.111, 18.048], [0.032, 4.396, 15.864], [5.057, 1.137, 16.25], [10.476, 8.571, 16.474], [3.062, 8.203, 16.607], [3.219, 5.006, 16.289], [6.879, 2.466, 19.927], [5.409, 2.506, 17.923], [6.677, 1.4, 13.772], [6.114, 6.013, 15.49], [9.133, 9.501, 15.182], [6.927, 5.586, 10.704], [5.609, 4.251, 14.114], [1.889, 4.621, 14.764], [4.55, 6.495, 16.548]]}, "structure_after_r2SCAN": {"cell_angstrom": [10.5, 10.5, 29.0], "elements": "O O O O O O Si Si O Si Si O Si Si O O O Si O O O O O Si O Si O O O O O O Si O O Si Si Si O Si O O O O Si O O O Si O O Si Si Si O Si O O O Si O Si O O O Si O O O Si O O O Hf O Hf O O Hf O O O O O Hf Hf O O O O O O Hf O Hf O O O O Hf O O O O O O Hf Hf Hf Hf O O Hf O O O Hf Hf O O O Hf O O O Hf Hf Hf O Hf O O O Hf Hf O O Hf O O O O O Hf Sc O Sc O O Sc O O O O O Sc O Ag O Ag Sc Sc", "tags": "010010110101110000001111100001100101110110010101000011100010001111111111211221122212122212112112111122211112121122222122212122222121121112112111111111111111111111", "positions_angstrom": [[6.141, 8.973, 7.519], [9.647, 5.33, 11.191], [9.391, 1.949, 9.279], [10.166, 5.298, 6.473], [0.876, 7.661, 9.998], [6.963, 2.756, 8.631], [8.35, 3.171, 9.351], [1.639, 10.167, 13.28], [1.742, 6.793, 5.701], [4.531, 8.563, 10.628], [8.683, 5.002, 7.079], [9.13, 0.506, 11.35], [8.121, 4.816, 11.53], [2.644, 7.803, 14.979], [5.403, 3.307, 6.674], [3.148, 7.397, 7.878], [1.824, 9.548, 8.202], [3.17, 6.574, 6.473], [3.683, 3.306, 8.651], [4.172, 9.455, 9.268], [5.242, 9.091, 12.029], [8.707, 2.133, 13.48], [6.697, 7.653, 13.867], [3.204, 3.737, 10.22], [3.189, 7.886, 11.171], [0.199, 6.823, 6.223], [8.494, 9.266, 6.795], [4.538, 7.1, 5.744], [6.724, 8.22, 5.224], [3.3, 2.367, 11.052], [0.462, 4.2, 13.121], [7.877, 6.436, 6.858], [0.592, 8.653, 8.789], [1.682, 4.336, 10.578], [10.077, 9.801, 9.272], [9.06, 0.425, 9.748], [1.626, 7.779, 11.398], [5.379, 8.602, 13.616], [7.638, 0.006, 9.033], [7.295, 6.797, 15.162], [4.064, 7.684, 14.112], [3.407, 5.007, 6.724], [8.854, 4.558, 8.652], [1.317, 6.419, 12.178], [5.357, 8.448, 6.162], [8.78, 6.084, 15.113], [4.016, 9.436, 6.504], [5.233, 1.909, 12.77], [8.147, 7.855, 6.013], [7.968, 3.675, 6.393], [6.979, 1.038, 6.686], [7.304, 10.127, 7.506], [3.636, 2.026, 12.61], [5.482, 5.759, 10.099], [5.486, 9.96, 14.509], [4.506, 4.257, 7.64], [0.11, 7.644, 7.625], [5.345, 5.358, 8.554], [8.279, 10.169, 13.576], [3.329, 9.028, 7.952], [9.567, 7.525, 5.245], [6.842, 2.643, 7.021], [8.066, 3.318, 10.918], [0.35, 0.626, 13.496], [2.903, 0.587, 12.923], [9.326, 0.726, 12.939], [4.278, 4.873, 10.783], [1.969, 9.217, 14.562], [5.41, 7.354, 10.096], [0.663, 5.008, 11.7], [1.157, 9.137, 12.126], [3.108, 3.224, 13.568], [10.411, 2.969, 23.719], [3.318, 8.596, 18.485], [1.396, 7.757, 18.925], [10.409, 9.659, 22.193], [5.16, 8.541, 21.906], [9.081, 7.57, 18.728], [5.125, 5.927, 19.596], [5.159, 5.819, 21.707], [5.16, 3.289, 21.897], [6.908, 2.97, 23.716], [3.536, 1.883, 19.539], [8.659, 8.544, 21.9], [5.23, 0.712, 19.584], [6.91, 4.408, 22.187], [10.412, 5.775, 23.658], [10.407, 0.526, 23.67], [8.52, 4.776, 17.989], [1.659, 8.539, 21.902], [10.385, 4.812, 20.034], [3.344, 4.641, 19.916], [1.659, 7.067, 23.29], [3.511, 9.896, 20.062], [3.604, 3.028, 17.671], [8.66, 3.294, 21.904], [7.271, 7.815, 16.448], [6.855, 7.088, 19.753], [1.742, 6.423, 14.883], [7.029, 8.531, 18.325], [5.167, 0.568, 21.709], [8.66, 5.822, 21.704], [3.407, 8.215, 23.72], [6.907, 9.866, 20.022], [3.483, 7.12, 19.872], [8.593, -0.502, 18.02], [6.975, 3.31, 18.381], [1.66, 1.82, 23.295], [8.552, 5.919, 19.625], [5.159, 7.068, 23.293], [10.385, 2.057, 19.706], [1.752, -0.346, 18.08], [10.412, 4.406, 22.187], [3.41, 5.772, 23.662], [1.664, 5.816, 21.704], [10.408, 8.216, 23.717], [3.41, 9.653, 22.192], [10.47, 8.992, 18.184], [6.909, 5.776, 23.661], [6.91, 8.217, 23.719], [8.661, 0.574, 21.709], [1.681, 1.019, 19.555], [1.662, 3.287, 21.9], [0.896, 5.369, 17.851], [3.411, 2.967, 23.717], [3.411, 4.405, 22.187], [8.659, 7.072, 23.289], [5.161, 1.822, 23.291], [3.412, 0.525, 23.662], [8.7, 0.844, 19.558], [1.656, 0.567, 21.712], [10.39, -0.478, 20.042], [6.893, 4.581, 20.043], [6.91, 9.659, 22.194], [10.341, 3.526, 18.116], [8.656, 2.264, 17.929], [6.479, 1.866, 15.45], [8.66, 1.821, 23.296], [5.096, 7.295, 18.042], [3.51, 1.727, 16.254], [6.914, 0.527, 23.669], [5.202, 9.86, 17.962], [1.638, 2.622, 18.076], [1.755, 5.901, 19.616], [10.542, 6.226, 16.188], [7.84, 4.76, 13.093], [9.244, 3.946, 14.228], [5.258, 4.612, 17.974], [0.096, 3.99, 15.826], [5.129, 0.684, 16.229], [10.595, 8.162, 16.395], [3.17, 7.809, 16.519], [3.247, 4.555, 16.305], [6.959, 1.941, 19.881], [5.466, 1.996, 17.907], [6.734, 1.067, 13.757], [6.162, 5.64, 15.408], [9.259, 9.12, 15.092], [6.929, 5.563, 10.759], [5.645, 3.938, 13.968], [1.95, 4.24, 14.754], [4.597, 6.034, 16.494]]}, "run_times": ["melt and quench of 2 cells with the learned potential PET-MAD, 64 runs (162 atoms): 1,986 to 4,595 s each on 4 vCPUs (AMD EPYC, Intel Xeon).", "r²SCAN relaxation, 125 runs (162 atoms): 136 to 668 s each on 16 vCPUs (AMD EPYC, Intel Xeon).", "HSE06 single point, 4 runs (162 atoms): 524 to 683 s each on 16 vCPUs (AMD EPYC)."]}